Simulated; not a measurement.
{"formula": "MgVO2", "space_group": "Fd-3m", "property": "magnetic ordering temperature, exchange couplings and magnons", "method": {"name": "r²SCAN linear response, with a classical Monte Carlo", "program": "The DFT code and UppASD 6.0.2", "known_error": "On insulators it came within a fifth of the measured ordering temperature for 10 of 16 in our first test, but within a quarter for only 3 of 11 in a second, where it gave 0.5 to 5 times the measured one."}, "notes": ["These values belong to the calculated collinear order, which may well not be the real one, and another order would have others.", "The spins are turned slightly, with all the electrons free to relax, and the energy is mapped on E = −Σ J e·e over pairs of unit vectors, so a positive J favours parallel spins.", "The response is on a k-mesh of 64 points, with 332 empty bands and a smearing of 0.05 eV.", "The response leaves out the U with which the crystal was relaxed.", "The model leaves out anisotropy, which can hold a collinear order against a small gain.", "The Curie–Weiss temperature is much rougher than an ordering temperature, and can have the wrong sign where couplings compete.", "A coupling's neighbours are the number of such pairs that an atom of its first site has, on average.", "With the same couplings, quantum spins S would have mean-field and Curie–Weiss temperatures (S + 1)/S times as large as these classical ones.", "The remaining notes are on the crystal's structure and ground state.", "In our tests on oxides, the gap in r²SCAN with a U missed measured ones by 0.5 eV on average, and was about as often too wide as too narrow.", "r²SCAN+U can choose the wrong magnetic order, or give one to a crystal that really has none."], "caution": "Some of these results are doubtful; see the notes after them.", "values": {"neel_temperature_K": null, "mean_field_temperature_K": null, "curie_weiss_temperature_K": -1510, "model_keeps_the_order": false, "magnon_bandwidth_meV": null, "mean_spins_with_what_they_induce_μB": {"V": 2.76}, "chief_couplings": [{"pair": "V–V", "distance_Å": 3.01, "neighbours": 2, "spins": "opposed", "J_meV": -88.9}, {"pair": "V–V", "distance_Å": 3.01, "neighbours": 4, "spins": "half opposed", "J_meV": -56.2}, {"pair": "V–V", "distance_Å": 5.22, "neighbours": 2, "spins": "parallel", "J_meV": -1.4}, {"pair": "V–V", "distance_Å": 5.22, "neighbours": 4, "spins": "parallel", "J_meV": -0.8}, {"pair": "V–V", "distance_Å": 5.22, "neighbours": 6, "spins": "67% opposed", "J_meV": -0.4}, {"pair": "V–V", "distance_Å": 6.03, "neighbours": 6, "spins": "67% opposed", "J_meV": 3.3}, {"pair": "V–V", "distance_Å": 6.03, "neighbours": 6, "spins": "67% opposed", "J_meV": -0.2}]}, "structure": {"origin_choice": 2, "cell": {"a": 8.526}, "sites": [["Mg", "16c", 0, 0, 0], ["V", "16d", 0.5, 0.5, 0.5], ["O", "32e", 0.2459, 0.2459, 0.2459]], "relaxed_in": "r²SCAN+U (U = 1 eV on V)", "starting_structure": "a calculated one from the Open Quantum Materials Database"}, "ground_state": {"method": "r²SCAN+U", "program": "dft", "energy_above_hull_meV_per_atom": 3, "magnetic_order": "antiferromagnetic"}, "notes_on_the_results": {"notes": ["In this calculation it is an insulator.", "All of one atom's couplings add up to: V +174 meV. In such a sum each counts as positive where it favours this order. The model fades them out between 7 and 14 Å, and each sum is of the faded ones, though the chief couplings are given whole. Pairs that the crystal's symmetry relates have different couplings in this order, which no Heisenberg model on a rigid lattice would give. One cause may be that the order strains the cell, so that the pairs' lengths differ from those listed by up to 0.04 Å. The couplings are therefore averaged, and then add up to: V +126 meV. In the model, parallel spins lie 258 meV per spin above this order, with the structure held.", "Cooled in UppASD, the model ends in another collinear order, 15 meV per spin below this order. That gain is 19.2% of the cooled state's energy. In that state the V–V pairs at 3.01 Å that are opposed in this order have a mean cosine of −0.50, and the V–V pairs at 3.01 Å that are parallel in this order have a mean cosine of 0.00. That is for the averaged couplings. With those that were calculated, a small turn lowers this order's energy.", "In a classical Monte Carlo (UppASD) the cooled state orders at 134 K, against 601 K in mean field. Since that state isn't the collinear order that was calculated, neither of its temperatures is given as a value. Couplings from small turns may not hold so far from the calculated order, so they suggest only that turning some spins would lower it.", "The remaining notes are on the crystal's structure and ground state.", "The lowest calculated mixture of competing phases rests on the fitted energy of V, with which that metal's compounds are usually off by 0.1 eV for each of its atoms, and seldom by over 0.3. Alloys and other metal-rich compounds of V are left out in r²SCAN+U, and one of them might lower the mixture.", "In its magnetic order, a distortion shifts atoms by up to 0.03 Å, which is averaged out in the structure that is given."]}, "run_times": {"this_property": ["r²SCAN single point (32 atoms, 64 k-points, spin-polarised, light settings): 24 s on 4 vCPUs (AMD EPYC).", "r²SCAN single point with exchange couplings (32 atoms, 64 k-points, spin-polarised): 11 min on 16 vCPUs (AMD EPYC).", "UppASD, classical Heisenberg Monte Carlo temperature scan with the model's ground state (8 spins and 1,224 couplings per cell, supercells of some thousands of spins): 28 s on 16 vCPUs (AMD EPYC).", "Together these used 3.0 vCPU-hours."]}}